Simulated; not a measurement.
{"formula": "BiMgFeO5", "space_group": "P2_1/c", "property": "relaxed structure and formation energy", "method": {"name": "r²SCAN+U (U = 2.5 eV on Fe)", "program": "dft", "known_error": "On oxides and halides with a U in our tests, it missed measured formation enthalpies by 0.03 eV per atom and volumes by 1% on average. Its competing phases and elements may have used any of our builds. Put on one zero, their energies agreed within 0.13 meV per atom in nine of ten, but about one magnetic run in fifty ended in another state."}, "notes": ["A learned potential took the relaxation's first steps, and DFT finished it. No distortion of lower symmetry was looked for, except any that an order of spins or orbitals brings, so the crystal may be unstable against one.", "The values with spin–orbit coupling rest on a further run, with no atom moved and the spins started along c. All the others leave it out. In our tests on four compounds of Pb, formation energies lay 0.12 eV per atom below measured enthalpies on average without the coupling, and 0.03 below with it.", "The hull is built from a list of measured and predicted phases of these elements, in the same method. Most of those were relaxed by a learned potential and then loosely by DFT, which in a few left the potential's cell as it was.", "The energies of the metals with a U, and of O₂, F₂ and Cl₂, each have a shift that is fitted to measured formation enthalpies.", "A label such as O1 counts that element's sites, in the structure's order.", "The formation energy is relative to rhombohedral Bi, hcp Mg, Fe's fitted energy and O₂'s fitted energy.", "Its gap is called direct or indirect in the zone of the magnetic cell, which is twice as large as the crystal's primitive cell and folds its bands.", "In our tests on oxides, the gap in r²SCAN with a U missed measured ones by 0.5 eV on average, and was about as often too wide as too narrow.", "r²SCAN+U can choose the wrong magnetic order, or give one to a crystal that really has none."], "structure": {"cell": {"a": 5.295, "b": 10.345, "c": 8.34, "beta": 110.42}, "sites": [["Bi", "4e", 0.0363, 0.1032, 0.158], ["Mg", "4e", 0.462, 0.0892, 0.8337], ["Fe", "4e", 0.1398, 0.6155, 0.9469], ["O", "4e", 0.1503, 0.5458, 0.1634], ["O", "4e", 0.1858, 0.2121, 0.6947], ["O", "4e", 0.24, 0.0433, 0.99], ["O", "4e", 0.2869, 0.7153, 0.5016], ["O", "4e", 0.3174, 0.5288, 0.8139]], "relaxed_in": "r²SCAN+U (U = 2.5 eV on Fe)", "before_relaxation": {"source": "a calculated one from the Materials Project", "space_group": "P2_1/c", "cell": {"a": 5.39, "b": 10.465, "c": 8.477, "beta": 110.47}, "sites": [["Bi", "4e", 0.0335, 0.1032, 0.1567], ["Mg", "4e", 0.4626, 0.0895, 0.8323], ["Fe", "4e", 0.1389, 0.6145, 0.9464], ["O", "4e", 0.1492, 0.5437, 0.1622], ["O", "4e", 0.1829, 0.2104, 0.6937], ["O", "4e", 0.2441, 0.0429, 0.9914], ["O", "4e", 0.2897, 0.7171, 0.5039], ["O", "4e", 0.3182, 0.5289, 0.8146]]}}, "values": {"formation_energy_eV_per_atom": -1.668, "energy_above_hull_meV_per_atom": 92, "band_gap_eV": 1.09, "gap_is_direct": false, "least_direct_gap_eV": 1.15, "density_g_per_cm3": 5.73, "volume_Å3_per_atom": 13.38, "magnetic_order": "antiferromagnetic", "kind_of_order_is_decided_in_this_method": true, "net_moment_μB_per_formula_unit": 0.0, "formation_energy_with_spin_orbit_eV_per_atom": -1.61, "band_gap_with_spin_orbit_eV": 1.12, "dimensions_of_bonding": 3, "is_polar": false, "nearest_neighbours_Å": {"Fe–O": 1.9, "Mg–O": 1.98, "Bi–O": 2.05}, "neighbours": {"Bi": "6 O at 2.05 to 2.17 Å", "Mg": "6 O at 1.98 to 2.25 Å [MgO₆ octahedron, uneven bonds, angles 78 to 108°]", "Fe": "5 O (4 at 1.90 to 1.99 and 1 at 2.24 Å) [distorted FeO₅ trigonal bipyramid]", "O1": "2 Fe at 1.93 and 2.24 Å, 1 Bi at 2.14 Å and 1 Mg at 2.25 Å", "O2, O4 and O5": "1 Mg at 1.98 to 2.07 Å, 1 Fe at 1.90 to 1.99 Å and 1 Bi at 2.05 to 2.11 Å", "O3": "2 Mg at 2.09 and 2.22 Å and 2 Bi at 2.14 and 2.17 Å"}, "shortest_distances_of_other_pairs_Å": {"Bi–Fe": 3.09, "Fe–Fe": 3.1, "Mg–Mg": 3.24, "Mg–Fe": 3.24, "Bi–Mg": 3.29, "Bi–Bi": 3.31}, "lowest_mixture_of_other_formulas": [{"formula": "Bi2MgO6", "space_group": "P4_2/mnm", "share_of_atoms": 0.562, "formation_energy_eV_per_atom": -1.486, "structure_is_from": "the Materials Project"}, {"formula": "MgFe2O4", "space_group": "P4_122", "share_of_atoms": 0.438, "formation_energy_eV_per_atom": -2.111, "structure_is_from": "the Materials Project"}], "energy_above_that_mixture_meV_per_atom": 92}, "notes_on_the_results": {"notes": ["Through its 6 O, Bi shares edges with 1 Bi, 3 Mg and 2 Fe, and corners with 2 Mg and 1 Fe. Through its 6 O, Mg shares edges with 3 Bi, 1 Mg and 1 Fe, and corners with 2 Bi and 3 Fe. Through its 5 O, Fe shares edges with 2 Bi, 1 Mg and 1 Fe, and corners with 1 Bi and 3 Mg.", "No other structure of this formula was found to lie lower.", "Occupations of the d shells' natural orbitals, out of 1 for each spin, with U = 2.5 eV on Fe: Fe, majority 1.00, 0.99 × 4 and minority 0.26, 0.20, 0.19, 0.10, 0.07."]}, "run_times": {"relaxation_and_ground_state": ["The learned potential PET-OMat, first guess at the structure, which DFT may not use (32 atoms): 10 s on 4 vCPUs (Intel Xeon).", "r²SCAN+U single point, 23 runs: from 10 s (32 atoms, 48 k-points, light settings) to 72 s (32 atoms, 96 k-points, spin-polarised) on 16 vCPUs, summing to 10 min.", "r²SCAN+U relaxation (32 atoms, 48 k-points, spin-polarised, 7 steps): 42 s on 16 vCPUs (AMD EPYC).", "r²SCAN+U single point with band energies, 3 runs (64 atoms, spin-polarised): from 46 s (12 k-points, bands at 13 k-points) to 1.9 min (48 k-points, bands at 49 k-points) on 16 vCPUs (AMD EPYC), summing to 3.8 min.", "r²SCAN+U+SOC single point with band energies (64 atoms, 12 k-points, bands at 13 k-points): 3.2 min on 16 vCPUs (Intel Xeon).", "Together these used 4.8 vCPU-hours."]}}